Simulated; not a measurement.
{"formula": "TlCu4Se3", "space_group": "P4/mmm", "property": "Bader charges", "method": {"name": "r²SCAN, with Bader's analysis of the density", "program": "our DFT code", "known_error": "In our tests on over 100 crystals, our DFT code's and VASP's mean charges of an element differed by 0.01 e in the median, and by about 0.3 e at most, in perchlorates, where our DFT code's match a calculation with all the electrons."}, "notes": ["A Bader charge is not an oxidation state: in a salt it's usually smaller, and in an alloy it also counts how the atoms share the space.", "Our own script averages the atoms' charges, and gives any maximum of the density on a bond between two like atoms of a non-metal or metalloid to those atoms.", "Electrons between the atoms, as in an electride, count as an atom's unless the density has a maximum there.", "The values leave out spin–orbit coupling."], "values": {"mean_charges_e": {"Tl": 0.6, "Cu": 0.41, "Se": -0.74}, "mean_basin_volumes_Å3": {"Tl": 28.7, "Cu": 13.3, "Se": 24.5}}, "structure": {"cell": {"a": 3.904, "c": 10.188}, "sites": [["Tl", "1a", 0, 0, 0], ["Cu", "4i", 0, 0.5, 0.3397], ["Se", "1b", 0, 0, 0.5], ["Se", "2h", 0.5, 0.5, 0.2002]], "relaxed_in": "r²SCAN", "starting_structure": "a calculated one from the Materials Project"}, "ground_state": {"method": "r²SCAN", "program": "our DFT code", "energy_above_hull_meV_per_atom": 18, "magnetic_order": "none"}, "repeats": [{"of": "Bader's analysis", "report": ["The program critic2 divided VASP's r²SCAN density of our DFT code's structure among the atoms by Bader's method.", "Bader charges, in e, as each element's mean: Tl +0.60, Cu +0.39 and Se −0.72."]}], "run_times": {"this_property": ["Our DFT code, r²SCAN single point with Bader charges (8 atoms, 588 k-points): 33 s on 4 vCPUs (AMD EPYC)."]}}